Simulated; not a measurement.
{"formula": "Na3Np3GeS8", "space_group": "R-3m", "property": "refractive index and optical absorption", "method": {"name": "r²SCAN by independent particles, moved to HSE06's gap, without excitons, local fields, phonons or spin–orbit coupling", "program": "dft", "known_error": "In our test on PbTe, whose gap spin–orbit coupling nearly closes, this method falsely made it a solar cell of 28% efficiency."}, "notes": ["Spin–orbit coupling, which is left out, splits a partly filled f shell, and may change the gap and this spectrum markedly.", "The onsets share the error of HSE06's gap. We have no test on such magnets, and in our tests on four magnetic dioxides of actinides HSE06 missed the measured gap by 0.3 eV on average.", "Coordinates of k are in the reciprocal axes of the conventional cell.", "The remaining notes are on the crystal's structure and ground state.", "A partly filled 5f shell has several states in r²SCAN, and a calculation can end in one that is up to 0.1 eV per atom above the lowest, with another gap and another ranking of the magnetic orders.", "The ground state's moments on neptunium are the spins alone, without the orbital moments that spin–orbit coupling brings. The real moments on neptunium, and their order, may be quite different, or they may vanish.", "r²SCAN puts the filled 5f levels of neptunium too high and the empty ones too low, so the real gap may be much wider than r²SCAN's.", "The ground state's two gaps alone don't show whether spin–orbit coupling has inverted the bands.", "With spin–orbit coupling a gap in r²SCAN is usually too narrow, unless the bands are inverted, so it needn't be nearer the real one than the gap without.", "r²SCAN can choose the wrong magnetic order, or give one to a crystal that really has none."], "caution": "Some of these results are doubtful; see the notes after them.", "structure": {"cell": {"a": 8.042, "c": 19.616}, "sites": [["Na", "9d", 0.5, 0, 0.5], ["Np", "9e", 0.5, 0, 0], ["Ge", "3a", 0, 0, 0], ["S", "6c", 0, 0, 0.2553], ["S", "18h", 0.1682, 0.8318, 0.5947]], "relaxed_in": "r²SCAN", "starting_structure": "a calculated one from the Alexandria database"}, "values": {"refractive_index_at_long_wavelengths": 2.85, "electronic_permittivity": 8.1, "refractive_index_at_589_nm": 2.37, "refractive_index_at_589_nm_by_polarisation": {"across c": 2.38, "along c": 2.35}, "birefringence_at_long_wavelengths": 0.931, "birefringence_at_589_nm": 0.487, "abbe_number": null, "onset_of_direct_absorption_at_1_per_μm_eV": 0.95, "onset_above_band_gap_eV": 0.18, "onset_of_direct_absorption_at_10_per_μm_eV": 1.09, "direct_absorption_at_589_nm_per_μm": 7.3, "efficiency_of_an_ideal_solar_cell_0.5_μm_thick_by_direct_absorption_percent": 22.9}, "ground_state": {"method": "r²SCAN", "program": "dft", "energy_above_hull_meV_per_atom": 70, "magnetic_order": "ferromagnetic", "kind_of_order_is_decided_in_this_method": false}, "notes_on_the_results": {"notes": ["Spin–orbit coupling takes much of r²SCAN's gap, so this spectrum, which lacks it, may be far from the real one.", "Every transition is moved up by 0.67 eV, which makes the least direct gap 0.95 eV, as in HSE06. The band gap in HSE06 is 0.77 eV, and without phonons nothing is absorbed between the two.", "The transition across r²SCAN's least direct gap, at the zone-boundary point k = (0, 0.5, 1), is weak: its Kane energy 2|p|²/m is 0.06 eV, as a mean over polarisations (0.09 across c and 0.00 along c). The first transition at that point whose mean Kane energy is 1 eV or more lies 2.63 eV higher.", "Some polarisation reaches 1 per μm at 0.95 eV, and at 1.49 eV all of them do, a spread of 0.54 eV. By axis, it is first reached at 0.95 eV across c and 1.49 eV along c.", "Up to 8 eV, the mean ε₂, smoothed by 0.1 eV, has peaks of 5.9 at 1.4 eV and 7.0 at 4.7 eV.", "Light of 589 nm lies above the direct gap, so the index there is the real part of a complex one, which we haven't tested and which can change fast with the wavelength. The mean index rises by 0.2290 from 656 to 486 nm, for an Abbe number of 6.0, which doesn't count, since the crystal absorbs at or near those wavelengths.", "Sunlight (AM1.5G) offers 56.1 mA/cm² above the band gap of 0.77 eV, of which a film 500 nm thick on a mirror, with no reflection at its front, absorbs 50.7 by direct transitions. With only the radiative loss of a perfect absorber with that gap, a film's efficiency would be 22.9%. That is as uncertain as the absorption near the edge.", "The shift exceeds the gap that it corrects, so the strength of the absorption near the edge is uncertain. Where that absorption is strong, the index is uncertain too, even at long wavelengths. In a magnet one shift for all transitions is crude, and those within an ion's own shell, which colour many such crystals, are missing. Its magnetic order, with its orbitals, has less symmetry than the given structure, and so adds to any difference between polarisations. Domains, or warmth, would average that part out. With Np, spin–orbit coupling could lower the edge by anything from almost nothing to about 1.2 eV, and no value from this spectrum is corrected for that. If p, d or f levels of Np form a band edge, spin–orbit coupling mixes them, which can brighten a weak or forbidden transition, though not one that parity forbids, and can shrink the spread between polarisations. r²SCAN misplaces the f levels of Np, so the transitions from or to them are unreliable.", "The order of its spins splits polarisations that the given structure makes alike, so the spread of the onsets is unsure, and the birefringence may owe something to that order.", "The remaining notes are on the crystal's structure and ground state.", "The magnetic order is undecided, since an order that lay near or below parallel spins in rougher runs has no final run on this structure.", "A distortion to a lower symmetry strains the crystal by up to 0.4% and shifts atoms by up to 0.05 Å, which is averaged out in the structure that is given."]}, "run_times": {"this_property": ["HSE06 single point with band energies, 3 runs (15 atoms, 3×3×3 k-mesh, spin-polarised): from 24 min (bands at 8 k-points) to 39 min (bands at 7 k-points) on 16 vCPUs (Intel Xeon), summing to 96 min.", "PBEsol+U single point, 2 runs (15 atoms, 2×2×2 k-mesh, spin-polarised): 29 s to 2.5 min each on 4 vCPUs (Intel Xeon).", "PBEsol+U search for the lowest filling of the orbitals (15 atoms, 2×2×2 k-mesh, spin-polarised, light settings): 3.1 min on 4 vCPUs (Intel Xeon).", "r²SCAN single point with independent-particle optics, 2 runs (15 atoms, 120 k-points, spin-polarised): 6.6 min (1 k-point for the optics, 56 empty bands) and 19 min (104 empty bands, k·p interpolation between the k-points) on 16 vCPUs (Intel Xeon).", "Together these used 33 vCPU-hours."]}}